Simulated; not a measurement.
{"formula": "SrPd2SnSi", "space_group": "P4/nmm", "property": "optical response and colour of a metal", "method": {"name": "r²SCAN", "program": "dft", "known_error": "In our tests on 21 metals, its reflectance near 633 nm missed the measured one by 4 percentage points in the median, but by 19 to 28 in copper, TiN and AuAl₂, and in an earlier test by 38 in VN."}, "notes": ["The spectrum is that of independent particles, without local fields or spin–orbit coupling. The free electrons' damping isn't calculated, but taken as 0.1 eV. The transitions between bands are smeared by 0.1 eV, and their lifetimes, which would smooth peaks and dips, are left out.", "A reflectance is a flat surface's at normal incidence, and the colour is that of its mirror reflection in daylight. They and ε are means over polarisations. The film is free-standing and has that mean ε, and the sunlight is AM1.5G. The sphere is far smaller than the wavelength, and a value for a range is a mean over photon energy.", "The lowest plasmon is taken as the first energy at which ε₁ rises through zero with an ε₂ under 2, or under 5 if that zero is sharp. The strongest peak of energy loss can lie far higher. Over 8 eV ε₁ often grazes zero, so the plasmon can be many eV wide, and another zero could have counted. Its energy hasn't been tested against measurement."], "structure": {"origin_choice": 2, "cell": {"a": 4.439, "c": 10.477}, "sites": [["Sr", "2c", 0.25, 0.25, 0.2358], ["Pd", "2a", 0.75, 0.25, 0], ["Pd", "2c", 0.25, 0.25, 0.6624], ["Sn", "2b", 0.75, 0.25, 0.5], ["Si", "2c", 0.25, 0.25, 0.893]], "relaxed_in": "r²SCAN", "starting_structure": "a guess, made by putting other elements into another crystal's structure, and relaxing or resizing it with learned potentials"}, "values": {"unscreened_plasma_energy_of_free_electrons_eV": 4.77, "least_unscreened_plasma_energy_over_polarisations_eV": 2.7, "polarisation_of_plasmon_and_onset": "across c", "lowest_plasmon_eV": 12.85, "interband_onset_eV": null, "reflectance_percent": {"450 nm": 49, "550 nm": 67, "633 nm": 72, "650 nm": 72}, "permittivity_at_633_nm": {"ε1": -12, "ε2": 11}, "interband_ε2": {"0.5 eV": 44, "0.75 eV": 48, "1 eV": 41, "1.25 eV": 29, "1.5 eV": 27, "2 eV": 10, "3 eV": 4.3, "5 eV": 7.1}, "plasmonic_quality_−ε1/ε2_at_633_nm": 1.1, "colour_CIELAB": {"L*": 85, "a*": -3, "b*": 17, "C*": 17}, "sunlight_absorbed_by_an_opaque_piece_percent": 33, "daylight_through_a_10_nm_film_percent": 41, "width_of_hyperbolic_range_eV": 0.0, "absorption_of_a_small_sphere_in_water_um2_per_um3": {"400 to 700 nm": 35, "700 to 1350 nm": 4.3}, "mean_interband_ε2_from_800_to_2500_nm": 38}, "ground_state": {"method": "r²SCAN", "program": "dft", "energy_above_hull_meV_per_atom": 0, "magnetic_order": "none"}, "notes_on_the_results": {"notes": ["The free electrons' plasma energy is 4.77 eV (5.5 across c and 2.7 along c). The plasmon is given for light polarised across c, where the crystal conducts best. That polarisation's ε₁ first rises through zero at 3.01 eV, but with an ε₂ of 4.7 that is too damped to count as a plasmon. With such a loss a zero counts only if its width is under a fifth of its energy, and this one's width is 1.15 eV. The lowest zero that is sharp, or has little loss, is the plasmon at 12.85 eV.", "Up to 8 eV, the mean ε₂ of the transitions between bands has a local peak of 7.5 at 4.6 eV. For light polarised across c, the ε₂ of the transitions between bands is already over 1 at 0.3 eV, the lowest energy that is looked at, so no onset is given. A clear window, in which it stays under 1 just above the plasmon, is looked for only where the plasmon lies under 5 eV.", "At 633 nm, depending on the polarisation, it reflects 74% across c and 68% along c, a contrast of 6 points.", "Between 0.5 and 5 eV, a small sphere of it in water absorbs with its most prominent peak at 2.85 eV, where its cross-section for each volume is 63 μm² per μm³ and ε is −3.2 + 4.1i for the polarisation that absorbs most. The sphere's plasmon needs ε₁ near −3.5 and a small ε₂.", "From 0.3 eV, the lowest energy that is looked at, to 0.94 eV, ε₁ is negative for one polarisation and positive for another, and that is the widest of several such stretches. But to count as hyperbolic it has to be larger in size than ε₂ in both, and no such range is 0.05 eV wide. Within that stretch it comes nearest at 0.60 eV, where ε is −62 + 55i across c and 31 + 59i along c."]}, "run_times": {"this_property": ["r²SCAN single point with independent-particle optics (10 atoms, 294 k-points, 147-point k-mesh for the optics, 158 bands, k·p interpolation between the k-points): 84 s on 4 vCPUs (AMD EPYC)."]}}